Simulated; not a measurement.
{"series": "Zr(CH3O)(MeCp)(CH3)* → Zr(CH3O)(CH3)* + (MeCp)* (MeCp is methylcyclopentadienyl, C6H7), on the clean faces of conductors", "what_changes": "the face", "about": "These values are gathered from the members' own records, and the series may have further members that aren't given here. A pair of members is compared in the methods that have both. The methods disagree on it if two put it in opposite orders, each by more than any stated margin, and it's otherwise too close to tell if one is within that margin. Signs are counted likewise. A percentage is null where the mean size is within the margin. Agreement between methods doesn't show that they're right.", "quantities": [{"quantity": "the reaction's energy, in eV", "methods_and_checks": ["Plane-wave PAW DFT. rev-vdW-DF2 made the structures and vibrations, from starts that learned potentials proposed, and r²SCAN+rVV10, optB88-vdW and RPBE are single points on those structures. optB88-vdW is close kin to rev-vdW-DF2, so their agreement shows little, and RPBE has no dispersion, so it binds large fragments too weakly. A star marks what is adsorbed. Each fragment is alone in its cell on a clean face, where a film that grows is crowded and rough. Energies are electronic, with no zero-point energy unless they say so. Against 9 binding energies of H, O and small molecules on Ru, Rh and Ir, derived from measurements, the mean absolute error was 0.33 eV (29% of the mean size) in rev-vdW-DF2, 0.49 (43%) in r²SCAN+rVV10, 0.33 (29%) in optB88-vdW and 0.29 (25%) in RPBE. In rev-vdW-DF2, all of them were too strong. RPBE's error is mostly that of NH₃ and two alkanes, which it binds too weakly or not at all. In rev-vdW-DF2, 7 differences between them of over 0.2 eV (0.61 on average) were 25% off, and 100% had the right sign. So rev-vdW-DF2 missed our pass mark (0.2 eV and 25%, with differences under 50% off and 85% right in sign). Trends between faces are barely tested. No measured case had a halogen, a precursor or a large ligand, or was on Mo or a compound. In all 26 whole reactions that were checked against tabulated enthalpies (of metal halides, carbonyls and RuO₄), all four methods put the way from the gaseous precursor to the film too far uphill, by a mean 1.6 to 1.9 eV a molecule (47% to 57% of the mean size). Their spread doesn't show this error, and how it's shared among the steps is unknown."], "members": [{"member": "D0₂₃-ZrAl₃(110)", "rev-vdW-DF2": 0.83, "r²SCAN+rVV10": 0.96, "optB88-vdW": 0.86, "RPBE": 0.47}, {"member": "ZrSi₂(021)", "rev-vdW-DF2": 0.8, "r²SCAN+rVV10": 0.83, "optB88-vdW": 0.87, "RPBE": 0.57}], "agreement": {"margin": 0.05, "all methods but RPBE": {"on_each_member's_sign": {"agree": 2, "disagree": 0}, "on_each_pair's_order": {"agree": 0, "disagree": 0, "too_close_to_tell": 1}}, "all methods": {"on_each_member's_sign": {"agree": 2, "disagree": 0}, "on_each_pair's_order": {"agree": 0, "disagree": 1}}, "r²SCAN+rVV10 against rev-vdW-DF2": {"on_each_member's_sign": {"agree": 2, "disagree": 0}, "on_each_pair's_order": {"agree": 0, "disagree": 0, "too_close_to_tell": 1}, "mean_difference": 0.08, "mean_absolute_difference_as_percent_of_the_mean_size": 9.8, "mean_absolute_difference_in_changes_between_members_as_percent_of_their_mean_size": null}, "optB88-vdW against rev-vdW-DF2": {"on_each_member's_sign": {"agree": 2, "disagree": 0}, "on_each_pair's_order": {"agree": 0, "disagree": 0, "too_close_to_tell": 1}, "mean_difference": 0.05, "mean_absolute_difference_as_percent_of_the_mean_size": 6.1, "mean_absolute_difference_in_changes_between_members_as_percent_of_their_mean_size": null}, "RPBE against rev-vdW-DF2": {"on_each_member's_sign": {"agree": 2, "disagree": 0}, "on_each_pair's_order": {"agree": 0, "disagree": 0, "too_close_to_tell": 1}, "mean_difference": -0.295, "mean_absolute_difference_as_percent_of_the_mean_size": 36.2, "mean_absolute_difference_in_changes_between_members_as_percent_of_their_mean_size": null}}}, {"quantity": "the barrier, as the rise from the reactants to the highest of them, the top and the products, in eV", "methods_and_checks": ["Plane-wave PAW DFT. rev-vdW-DF2 made the structures and vibrations, from starts that learned potentials proposed, and r²SCAN+rVV10, optB88-vdW and RPBE are single points on those structures. optB88-vdW is close kin to rev-vdW-DF2, so their agreement shows little, and RPBE has no dispersion, so it binds large fragments too weakly. A star marks what is adsorbed. Each fragment is alone in its cell on a clean face, where a film that grows is crowded and rough. Energies are electronic, with no zero-point energy unless they say so. Against 15 barriers of small molecules on Ru, Rh, Ir and NiAl, derived from measurements (three are those of functionals that match molecular beams, one of them RPBE), the mean absolute error was 0.41 eV (46% of the mean size) in rev-vdW-DF2, 0.50 (55%) in r²SCAN+rVV10, 0.35 (39%) in optB88-vdW and 0.16 (18%) in RPBE. On average rev-vdW-DF2 put the 7 from the gas 0.56 eV (77%) too low, the 5 splittings on the surface 0.29 eV (31%) too low and the 3 recombinations 0.28 eV (22%) too high. In rev-vdW-DF2, 29 differences between them of over 0.2 eV (0.87 on average) were 58% off, and 86% had the right sign. So rev-vdW-DF2 missed our pass mark (0.2 eV and 25%, with differences under 50% off and 85% right in sign). RPBE met it. Trends between faces are barely tested. No measured case had a halogen, a precursor or a large ligand, or was on Mo or a silicide. In all 26 whole reactions that were checked against tabulated enthalpies (of metal halides, carbonyls and RuO₄), all four methods put the way from the gaseous precursor to the film too far uphill, by a mean 1.6 to 1.9 eV a molecule (47% to 57% of the mean size). Their spread doesn't show this error, and how it's shared among the steps is unknown."], "members": [{"member": "D0₂₃-ZrAl₃(110)", "rev-vdW-DF2": 1.47, "r²SCAN+rVV10": 1.57, "optB88-vdW": 1.43, "RPBE": 1.36}, {"member": "ZrSi₂(021)", "rev-vdW-DF2": 2.08, "r²SCAN+rVV10": 2.19, "optB88-vdW": 2.01, "RPBE": 1.73}], "agreement": {"margin": 0.05, "all methods but RPBE": {"on_each_member's_sign": {"agree": 2, "disagree": 0}, "on_each_pair's_order": {"agree": 1, "disagree": 0}}, "all methods": {"on_each_member's_sign": {"agree": 2, "disagree": 0}, "on_each_pair's_order": {"agree": 1, "disagree": 0}}, "r²SCAN+rVV10 against rev-vdW-DF2": {"on_each_member's_sign": {"agree": 2, "disagree": 0}, "on_each_pair's_order": {"agree": 1, "disagree": 0}, "mean_difference": 0.105, "mean_absolute_difference_as_percent_of_the_mean_size": 5.9, "mean_absolute_difference_in_changes_between_members_as_percent_of_their_mean_size": 1.6}, "optB88-vdW against rev-vdW-DF2": {"on_each_member's_sign": {"agree": 2, "disagree": 0}, "on_each_pair's_order": {"agree": 1, "disagree": 0}, "mean_difference": -0.055, "mean_absolute_difference_as_percent_of_the_mean_size": 3.1, "mean_absolute_difference_in_changes_between_members_as_percent_of_their_mean_size": 4.9}, "RPBE against rev-vdW-DF2": {"on_each_member's_sign": {"agree": 2, "disagree": 0}, "on_each_pair's_order": {"agree": 1, "disagree": 0}, "mean_difference": -0.23, "mean_absolute_difference_as_percent_of_the_mean_size": 13.0, "mean_absolute_difference_in_changes_between_members_as_percent_of_their_mean_size": 39.3}}}]}